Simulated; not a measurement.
{"formula": "C12H9CdCl2N3", "space_group": "P-1", "property": "orbital make-up of the electronic states", "method": {"name": "r²SCAN+rVV10, with Löwdin's projections of the states", "program": "our DFT code", "known_error": "In our tests on 61 crystals, our DFT code and VASP agreed within 0.05 eV on a centre and 1 point on a share nine times in ten, but another choice of orbitals often changes a share by 10 to 60% of itself, and typically moves a centre by 0.1 eV, or by 0.3 for an early metal's d and 0.7 for a metal's p."}, "notes": ["Our DFT code projects the states on free atoms' orbitals, made orthogonal by Löwdin's method, and our own script averages over energy, so counts and shares are approximate.", "A shell's centre is the mean energy of the middle 80% of its filled states, over all its element's atoms, and its marks are the means around their 10% and 90% points. Its count includes its share of the bonds, so a formally empty shell has one too.", "In our tests against measurement (in arXiv:1505.05245 and arXiv:2007.11150), r²SCAN put the d states of Zn and Cd 1.6 to 3.2 eV too high.", "Energies are from the valence-band top, and states are counted down to −12 eV, or −17 for Cd 4d. A shell may have gaps between its marks, so its centre is a mean and needn't be a level. Weight in a distant band can pull a mark far out, and the centre too.", "The shares of the highest filled and the lowest empty state are means over any states that are degenerate with them. Those within 0.3 eV can differ, since a flatter band nearby can outweigh that state.", "The rest of the states lies in shells that aren't named, such as most elements' outer s, or in no orbital, as between the atoms. Most metals' empty p shells aren't projected on, so their neighbours' counts and shares take in part of that weight.", "The remaining notes are on the crystal's structure and ground state.", "In a crystal of molecules, the gap in r²SCAN+rVV10 was typically 35 to 45% narrower than by G₀W₀ in our tests."], "caution": "Some of these results are doubtful; see the notes after them.", "values": {"filled_shells": {"Cd 4d": {"electrons_per_atom": 10.0, "centre_eV": -6.93, "lower_mark_eV": -7.3, "upper_mark_eV": -5.9}, "C 2p": {"electrons_per_atom": 2.8, "centre_eV": -5.05, "lower_mark_eV": -9.9, "upper_mark_eV": -1.1}, "N 2p": {"electrons_per_atom": 3.7, "centre_eV": -5.09, "lower_mark_eV": -10.3, "upper_mark_eV": -1.3}, "H 1s": {"electrons_per_atom": 0.7, "centre_eV": -6.11, "lower_mark_eV": -10.4, "upper_mark_eV": -3.3}, "Cl 3p": {"electrons_per_atom": 5.7, "centre_eV": -1.63, "lower_mark_eV": -3.3, "upper_mark_eV": -0.9}}, "shares_within_0.3_eV_of_the_valence_band_top_percent": {"C 2p": 84, "N 2p": 14, "Cl 3p": 1, "the rest": 1}, "shares_within_0.3_eV_of_the_conduction_band_bottom_percent": {"C 2p": 66, "N 2p": 29, "the rest": 4}, "shares_of_the_highest_filled_state_percent": {"C 2p": 89, "N 2p": 9, "Cl 3p": 1, "the rest": 1}, "shares_of_the_lowest_empty_state_percent": {"C 2p": 65, "N 2p": 30, "the rest": 4}}, "structure": {"cell": {"a": 7.687, "b": 8.801, "c": 9.377, "alpha": 103.36, "beta": 100.22, "gamma": 102.17}, "sites": [["Cd", "2i", 0.2021, 0.011, 0.1543], ["C", "2i", 0.1208, 0.397, 0.6673], ["C", "2i", 0.1363, 0.3082, 0.5297], ["C", "2i", 0.1548, 0.3447, 0.7978], ["C", "2i", 0.1895, 0.1655, 0.5261], ["C", "2i", 0.2109, 0.2048, 0.7969], ["C", "2i", 0.2283, 0.1168, 0.6589], ["C", "2i", 0.2688, 0.942, 0.4663], ["C", "2i", 0.3081, 0.8015, 0.3744], ["C", "2i", 0.3266, 0.674, 0.1351], ["C", "2i", 0.3529, 0.6779, 0.4306], ["C", "2i", 0.3724, 0.5461, 0.1821], ["C", "2i", 0.3849, 0.5485, 0.3319], ["N", "2i", 0.2157, 0.0536, 0.4084], ["N", "2i", 0.2781, 0.975, 0.6166], ["N", "2i", 0.2948, 0.7983, 0.2286], ["H", "2i", 0.0806, 0.5091, 0.6762], ["H", "2i", 0.1067, 0.3452, 0.4275], ["H", "2i", 0.1342, 0.4146, 0.9018], ["H", "2i", 0.2417, 0.167, 0.8984], ["H", "2i", 0.3263, 0.9131, 0.6885], ["H", "2i", 0.3162, 0.6794, 0.0195], ["H", "2i", 0.3619, 0.6833, 0.5485], ["H", "2i", 0.3982, 0.4466, 0.104], ["H", "2i", 0.4184, 0.4486, 0.3699], ["Cl", "2i", 0.0264, 0.8172, 0.8918], ["Cl", "2i", 0.5051, 0.1847, 0.1591]], "relaxed_in": "r²SCAN+rVV10", "starting_structure": "a measured one from the Crystallography Open Database"}, "ground_state": {"method": "r²SCAN+rVV10", "program": "our DFT code", "energy_above_hull_meV_per_atom": 179, "magnetic_order": "none"}, "notes_on_the_results": {"notes": ["What a shell has below the lowest energy that is counted, as in the 2s bands of N, O and F, is left out, so its count can be short. That limit may run through a band here, so the marks and centres of N 2p and H 1s may depend on it.", "The remaining notes are on the crystal's structure and ground state.", "Its volume ends 5% smaller than in the measured structure from which it began. The calculation leaves out thermal and zero-point expansion."]}, "run_times": {"this_property": ["Our DFT code, r²SCAN+rVV10 single point with density of states (54 atoms, 36 k-points, 392-point k-mesh for the density of states): 3.4 min on 16 vCPUs (Intel Xeon)."]}}